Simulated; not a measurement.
{"formula": "Am8Sb3O8", "space_group": "C2/m", "property": "Bader charges", "method": {"name": "r²SCAN, with Bader's analysis of the density", "program": "our DFT code", "known_error": "In our tests on over 100 crystals, our DFT code's and VASP's mean charges of an element differed by 0.01 e in the median, and by about 0.3 e at most, in perchlorates, where our DFT code's match a calculation with all the electrons."}, "notes": ["Sites are numbered by element in the order of the structure's list, and are given only where an element's atoms differ by 0.05 e or more.", "A Bader charge is not an oxidation state: in a salt it's usually smaller, and in an alloy it also counts how the atoms share the space.", "Our own script averages the atoms' charges, and gives any maximum of the density on a bond between two like atoms of a non-metal or metalloid to those atoms.", "Electrons between the atoms, as in an electride, count as an atom's unless the density has a maximum there.", "The values leave out spin–orbit coupling.", "The remaining notes are on the crystal's structure and ground state.", "Nearly all the compounds of Am from which the hull is built are copies of like elements' compounds, so a missing competing phase is likelier than usual.", "A partly filled 5f shell has several states in r²SCAN, and a calculation can end in one that is up to 0.1 eV per atom above the lowest, with another gap and another ranking of the magnetic orders. In our tests, r²SCAN's volumes for metals with moments on americium ran from 4 to 15% too large. In our tests against measurement, r²SCAN bound trivalent americium too weakly, by about 0.8 eV for each Am atom, and tetravalent by 0.4. So it can make americium divalent where it really isn't.", "The ground state's moments on americium are the spins alone, without the orbital moments that spin–orbit coupling brings. In trivalent americium, the usual kind, the orbital moment cancels the spin, so americium may really have no moment.", "DFT can miss strong correlation in the 5f bands of americium, so the real states at the Fermi level may be quite different.", "Without a U, r²SCAN can turn an insulating oxide or halide with moments into a metal.", "r²SCAN can give a metal moments that are too large, or that the real one lacks, and can choose the wrong order."], "values": {"mean_charges_e": {"Am": 1.76, "Sb": -1.17, "O": -1.32}, "charges_of_unlike_sites_e": {"Am1": 1.8, "Am2": 1.78, "Am3": 1.74, "Am4": 1.73, "Sb1": -1.1, "Sb2": -1.21, "O1": -1.29, "O2": -1.35, "O3": -1.29, "O4": -1.35}, "mean_basin_volumes_Å3": {"Am": 20.2, "Sb": 38.1, "O": 13.6}}, "structure": {"cell": {"a": 13.765, "b": 3.858, "c": 15.274, "beta": 108.23}, "sites": [["Am", "4i", 0.1212, 0, 0.6514], ["Am", "4i", 0.2842, 0, 0.9121], ["Am", "4i", 0.3552, 0, 0.5728], ["Am", "4i", 0.4555, 0, 0.1748], ["Sb", "2a", 0, 0, 0], ["Sb", "4i", 0.1734, 0, 0.2634], ["O", "4i", 0.1202, 0, 0.7978], ["O", "4i", 0.1675, 0, 0.5158], ["O", "4i", 0.2965, 0, 0.0666], ["O", "4i", 0.4722, 0, 0.3553]], "relaxed_in": "r²SCAN", "starting_structure": "a guess, made by putting other elements into another crystal's structure, with its cell estimated from like compounds, by learned potentials and a fit to DFT's volumes"}, "ground_state": {"method": "r²SCAN", "program": "our DFT code", "energy_above_hull_meV_per_atom": 5, "magnetic_order": "ferromagnetic"}, "run_times": {"this_property": ["Our DFT code, r²SCAN single point with Bader charges (19 atoms, 384 k-points, spin-polarised): 1.9 min on 16 vCPUs (AMD EPYC)."]}}